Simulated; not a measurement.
{"material": "amorphous Al₆₇B₃₃ oxynitride with 38% N", "nominal_atomic_percent": {"Al": 29.64, "B": 14.6, "N": 21.19, "O": 34.57}, "how_its_cells_were_made": "The learned potential PET-MAD-S 1.6 cooled 6 melts of about 100 atoms (starting temperature 3400 to 3900 K) at 93 to 110 K/ps, with its pressure corrected to DFT's, to 45% of their starting temperature, and then to 300 K in a few ps. VASP, in r²SCAN+rVV10 without spin, then relaxed each glass's atoms and volume at 0 K. Springs kept the hot anions from pairing. So fast a quench leaves more disorder than a real glass has, and the composition may really crystallise or unmix.", "cell": "Number 2 of 6. One cell's values scatter about the glass's.", "atoms_in_the_cell": {"Al": 31, "B": 15, "N": 22, "O": 36}, "structure": {"method": "A learned potential's quench, last relaxed in r²SCAN+rVV10 by our DFT code.", "cubic_cell_side_angstrom": 10.226, "positions_angstrom": {"Al": [[2.4, 3.16, 7.05], [2.41, 9.29, 2.16], [4.26, 8.08, 0.24], [5.31, 4.09, 7.19], [7.28, 6.29, 8.64], [3.78, 6.45, 3.22], [0.66, 7.73, 3.18], [0.6, 0.26, 7.76], [5.6, 9.37, 6.33], [4.68, 3.46, 3.29], [8.07, 1.38, 1.54], [2.6, 8.76, 4.99], [5.64, 3.23, 0.4], [7.16, 9.21, 1.64], [0.63, 5.64, 5.85], [6.43, 7.04, 5.44], [1.17, 7.31, 0.26], [2.13, 7.38, 7.73], [9.99, 9.76, 0.35], [8.74, 6.42, 1.38], [8.7, 3.95, 10.16], [8.88, 5.29, 4.2], [0.16, 2.98, 5.86], [0.34, 0.64, 3.38], [7.0, 9.61, 9.32], [7.38, 0.04, 4.4], [4.83, 1.47, 8.67], [9.33, 7.89, 7.82], [4.46, 1.38, 5.47], [0.4, 2.54, 8.93], [2.11, 3.28, 4.0]], "B": [[0.52, 2.76, 1.58], [7.9, 3.34, 7.77], [7.41, 3.97, 2.26], [3.12, 9.47, 8.38], [2.19, 4.89, 9.53], [3.34, 0.97, 3.11], [8.03, 5.22, 6.43], [5.32, 6.05, 0.46], [2.86, 3.65, 1.42], [9.88, 9.51, 5.58], [6.44, 4.37, 4.61], [4.96, 0.31, 1.01], [4.21, 6.59, 6.16], [6.74, 1.16, 6.87], [4.91, 7.41, 8.28]], "N": [[6.22, 0.85, 5.57], [5.6, 9.3, 0.51], [7.27, 5.48, 5.05], [2.56, 7.81, 3.36], [5.51, 6.65, 9.36], [3.7, 2.08, 3.98], [9.0, 3.24, 8.58], [5.37, 7.51, 6.9], [1.72, 4.15, 5.64], [7.1, 0.43, 2.72], [8.22, 10.2, 0.33], [0.47, 9.39, 2.1], [6.15, 0.29, 7.91], [0.96, 1.97, 7.2], [3.74, 8.18, 8.63], [3.87, 0.28, 1.98], [7.13, 4.59, 7.55], [9.52, 9.5, 6.93], [6.46, 3.85, 3.28], [1.78, 3.03, 2.15], [9.31, 4.5, 5.86], [7.5, 3.1, 1.09]], "O": [[2.55, 8.31, 0.67], [0.14, 3.39, 0.41], [9.21, 0.05, 4.59], [5.93, 4.94, 0.74], [4.55, 6.73, 1.46], [3.42, 0.45, 8.84], [4.02, 2.35, 6.95], [4.18, 3.22, 1.53], [8.43, 5.71, 10.02], [4.79, 6.63, 4.73], [9.84, 1.79, 2.06], [0.06, 8.26, 9.51], [5.5, 3.76, 5.39], [5.23, 3.23, 8.85], [5.35, 1.42, 0.25], [0.0, 6.42, 4.26], [0.26, 6.68, 1.62], [0.49, 0.79, 9.49], [1.89, 6.21, 9.23], [3.41, 4.74, 3.4], [2.21, 0.25, 3.63], [8.24, 6.59, 7.0], [7.51, 2.25, 7.0], [0.54, 6.84, 7.16], [4.12, 5.39, 6.95], [7.73, 8.08, 8.78], [6.84, 8.68, 5.07], [1.92, 9.25, 7.7], [1.97, 3.83, 8.69], [7.75, 7.63, 2.03], [0.6, 2.18, 4.36], [2.91, 7.28, 6.11], [2.67, 4.71, 0.55], [3.91, 9.83, 5.68], [0.77, 8.88, 4.99], [8.52, 4.9, 2.47]]}}, "density": {"method": "The volume that VASP's r²SCAN+rVV10 gave after the learned potential's quench.", "known_error": "It was 4% from the measured density (root mean square) in 45 oxide glasses and dense films.", "g_per_cm3": 2.92}, "thermal_conductivity": {"method": "Calculated by the harmonic theory of Allen and Feldman, in r²SCAN+rVV10 without spin, by our plane-wave PAW DFT code. That relaxed the cell's atoms again at its volume, to 0.003 eV/Å, and found its force constants by perturbation theory, at 500 eV and Γ. They were interpolated to 4×4×4 wavevectors, with the long-ranged forces of the Born charges. A mode's diffusivity sums its couplings to the others by the heat flux, and we gave that sum's delta function a Gaussian's standard deviation of 1.7 meV, which is four spacings of the lower half of the modes. The modes have Bose–Einstein statistics, and the structure is frozen at every temperature. Anharmonicity, the long free paths of sound waves, any electrons' heat and a film's interfaces are left out.", "known_error": "It usually reads low, and it failed its check on films. For about 55 bulk oxide glasses at room temperature, it gave a median 0.8 of the measured value, and 0.65 to 1.1 for eight in ten. About a quarter of those were measured as diffusivities, which we multiplied by our own heat capacities. For 19 oxide and nitride films the median was 0.8 too, but that range was 0.5 to 1.6, and it predicted the changes between one laboratory's films no better than assuming none. In–Zn and In–Ga–Zn oxides read 0.45 to 0.75, and no oxide of Hf or Zr could be checked. Other temperatures are nearly unchecked, and the cold values can be much lower still, as Si₃N₄'s was at 100 K.", "cautions": ["Some of these results are doubtful; see the notes after them."], "at_300_k_w_per_m_k": 1.32, "along_x_y_and_z_at_300_k_w_per_m_k": [1.21, 1.38, 1.36], "by_temperature_w_per_m_k": {"100 K": 0.505, "150 K": 0.8, "200 K": 1.03, "250 K": 1.19, "300 K": 1.32, "400 K": 1.48, "500 K": 1.57, "600 K": 1.63}, "notes_on_the_results": {"cautions": ["In this cell, halving or doubling the Gaussian changes the value at 100 K by 11%."]}}, "dielectric_response": {"method": "Perturbation theory in r²SCAN+rVV10 by our DFT code, on a shifted 2×2×2 mesh, with the ions' part from the harmonic modes at Γ. One soft mode can dominate that part in a cell.", "known_error": "These weren't themselves checked against measurements. In 356 oxide cells both constants were a median 2% above those of a method in VASP, whose static constant erred by about 25% against measured oxides. That one was 1.6 to 1.8 times too high for five of nine films with much La or Zr, and only 0.4 to 0.6 of the four highest measured constants, those of Nb₂O₅, SrTa₂O₆, LaLuO₃ and a bismuth borate.", "electronic_dielectric_constant": 3.25, "static_dielectric_constant": 8.14, "mean_born_charges_e": {"Al": 2.74, "B": 2.2, "N": -2.19, "O": -1.94}}, "run_times": ["r²SCAN+rVV10 relaxation, perturbation theory with a field and Allen–Feldman sums in our DFT code (104 atoms): 357 s on 16 vCPUs (AMD EPYC)."]}